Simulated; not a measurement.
{"formula": "Sc2PdCuGa4", "space_group": "Amm2", "property": "electric field gradients and quadrupole couplings", "method": {"name": "r²SCAN", "program": "our DFT code", "known_error": "In our tests on 74 crystals, 83 quadrupole couplings of various elements lay typically 10% from the measured ones, and within 25% four times in five, though small ones can be far off."}, "notes": ["The gradients are for atoms at rest. Vzz is the tensor's principal value of largest size. A coupling is the size of eQVzz/h, for the isotope's tabulated quadrupole moment Q (Stone, IAEA, INDC(NDS)-0833, 2021). A site's number counts its element's sites in the structure's order.", "The gradient at Pd is what is left of large parts that cancel. In our repeats of gradients over 0.3 × 10²¹ V/m² that passed our other checks, our DFT code's and VASP's sizes differed by over a quarter at 3 of 36 sites of Pd and 12 of 55 of Pt."], "caution": "Some of these results are doubtful; see the notes after them.", "values": {"sites": {"Sc1": {"Vzz_1e21_V_per_m2": 1.65, "asymmetry": 0.75, "isotope": "45Sc", "quadrupole_coupling_size_MHz": 8.77, "highest_NQR_line_MHz": 1.77}, "Sc2": {"Vzz_1e21_V_per_m2": 0.38, "asymmetry": 0.5, "isotope": "45Sc", "quadrupole_coupling_size_MHz": 2.01, "highest_NQR_line_MHz": 0.419}, "Pd": {"Vzz_1e21_V_per_m2": 4.36, "asymmetry": 0.51, "isotope": "105Pd", "quadrupole_coupling_size_MHz": 69.5, "highest_NQR_line_MHz": 19.9}, "Cu": {"Vzz_1e21_V_per_m2": 1.89, "asymmetry": 0.08, "Vzz_axis": "along a", "isotope": "63Cu", "quadrupole_coupling_size_MHz": 10.0, "highest_NQR_line_MHz": 5.02}, "Ga1": {"Vzz_1e21_V_per_m2": 4.69, "asymmetry": 0.37, "isotope": "69Ga", "quadrupole_coupling_size_MHz": 19.4, "highest_NQR_line_MHz": 9.91}, "Ga2": {"Vzz_1e21_V_per_m2": 3.04, "asymmetry": 0.49, "isotope": "69Ga", "quadrupole_coupling_size_MHz": 12.6, "highest_NQR_line_MHz": 6.53}}}, "structure": {"cell": {"a": 6.405, "b": 4.183, "c": 9.737}, "sites": [["Sc", "2a", 0, 0, 0], ["Sc", "2b", 0.5, 0, 0.1642], ["Pd", "2a", 0, 0, 0.2859], ["Cu", "2b", 0.5, 0, 0.8786], ["Ga", "4c", 0.2051, 0, 0.7107], ["Ga", "4c", 0.3036, 0, 0.4542]], "relaxed_in": "r²SCAN", "starting_structure": "a calculated one from the Open Quantum Materials Database"}, "ground_state": {"method": "r²SCAN", "program": "our DFT code", "energy_above_hull_meV_per_atom": 4, "magnetic_order": "none"}, "notes_on_the_results": {"notes": ["By Löwdin's projections, Cu's d orbitals hold 9.67 electrons, and dxy + dx²−y² − (dxz + dyz)/2 − dz² is 0.00, with z along the axis of Vzz. These counts move charge from anions to cations, so they compare only between sites with like neighbours, and to about 0.03 electron. A positive imbalance makes Vzz more positive, but uneven p orbitals, which aren't counted, often outweigh it.", "At Sc1, Sc2, Pd, Ga1 and Ga2, a coarser mesh of k-points may change the gradient by up to a quarter, or by 0.04 × 10²¹ V/m² where it is small."]}, "run_times": {"this_property": ["Our DFT code, r²SCAN single point with electric field gradients, 2 runs (8 atoms): 28 s (1,350 k-points) and 55 s (3,240 k-points) on 16 vCPUs (AMD EPYC).", "Our DFT code, r²SCAN single point (8 atoms, 750 k-points): 70 s on 4 vCPUs (AMD EPYC).", "Together these used 27 vCPU-minutes."]}}